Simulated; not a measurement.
{"what": "the O 1s XPS line, atom by atom", "series": ["the O 1s line in this stack, by the atom's bonds and depth, with typical atoms of the commonest and the most unlike bondings", "the core lines of amorphous HfO₂ on amorphous Al₂O₃ and of stacks made from the same glass, by the share of Zr among Hf and Zr", "the O 1s line of a film, from that of the amorphous ZrO₂ beside it, by the film", "the O 1s line of O in each bonding at an interface, from that of the amorphous ZrO₂ there, by the stack"], "stack": "amorphous ZrO₂ on amorphous Al₂O₃", "model": "The clean cell has 250 atoms and is 11.0 × 11.0 Å in the plane. It repeats 12 Å of amorphous ZrO₂ and 11 Å of amorphous Al₂O₃, with no vacuum. The periodic stack has 12 Å of amorphous ZrO₂ and 11 Å of amorphous Al₂O₃, with two abrupt interfaces and no hydrogen. Both glasses were melted and quenched together, with walls to keep their cations from mixing, on the learned potential NEP89, and then annealed on the learned potential PET-MAD, while a restraint kept the layers from polarising along the normal. This one was chosen from 8 that r²SCAN relaxed, by their energies, gaps, built-in fields and odd coordinations. It was made with Hf, of which Zr then replaced all. r²SCAN aged it by keeping whichever of 294 local disturbances lowered it, and relaxed its atoms and its period at a fixed area. The glass rearranged a little on that replacement, with atoms moving by up to 1.3 Å. It is one model of many possible local structures.", "method": "XPS binding energies by ΔSCF in VASP 6.6.1, with plane waves to 420 eV and PAW potentials, in the screened hybrid HSE06, the meta-GGA r²SCAN and the GGA PBEsol, each self-consistent. A binding energy is the total energy with one core electron taken from one atom, less the ground state's, with the atoms held. The valence electrons relax about the hole. The hole is spherical and has no spin, and the other core electrons are frozen, so there are no multiplets, spin–orbit splittings, satellites or widths. The structures were relaxed beforehand in our DFT code's HSE06. The runs have the one k-point (¼, ¼, ¼). The electron leaves the cell, and the hole's periodic images are removed by this study's own solution of Komsa and Pasquarello's model, with the layers' calculated optical permittivities. That leaves a lone hole at its nearest interface, with the thick layer on each side going on for ever, and with any layer of under 8.5 Å between them as it is. No layer has free carriers. The PAW files are Al_GW, O and Zr_sv. VASP's warning from BRMIX comes once, as a charged cell's run starts from neutral atoms' densities, and is harmless there. Where mixing didn't settle, a run went on by direct minimisation, and any error from FEXCP is that first try's.", "known_errors": "Against measurements, this study's HSE06 values (r²SCAN's at metals) were off on average by 0.32 eV (28.4%) in 55 shifts of atoms at interfaces or defects (with the right sign in 50 of the 51 of 0.3 eV or more), 0.33 eV (12.1%) in 16 shifts between layers (with the right sign in 16 of the 16 of 0.3 eV or more) and 0.42 eV (42% of a typical shift of 1 eV) in 38 lines counted from another element's or from a metal's Fermi level. Our marks are 25% with nine right signs in ten for each of the first two groups, and 0.5 eV for the third. By those, the first misses. Without GeO₂'s values, whose miss led us to change Ge's PAW file, the first group was 0.29 eV (26.6%) off, and the first misses. 49 more measured values have no calculated one. A measured peak's assignment to a bonding is itself often inferred, and some were measured on another shell, as Ga's and Ge's 3d. Of the shifts in the first two groups, O's 12 were 0.50 eV (32.1%) off. As a test of the frozen core, HSE06's shifts between gas molecules were set against all-electron ΔSCF in PySCF: O 1s was, on average over 15 shifts, 0.02 eV (1%) off. In r²SCAN, a cell of twice the area moved six shifts in three clean stacks by up to 0.04 eV (4% of a shift of 1 eV), and a 4 × 4 mesh of k-points by up to 0.01. A shift between two layers includes this model's interface dipole. Its error can only be judged from the band offsets, which have the functional's own error too.", "conventions": "A shift is positive where the binding energy is higher, and counts from a layer's mean line in the clean stack: O 1s from that of the amorphous ZrO₂. A mean line is that of the layer's regular inner atoms, with their mean initial state and the mean screening of up to three of them. A shift's initial-state part is that of the core's Kohn–Sham level in the ground state, and its final-state part is the rest, which comes from how the hole is screened. Each binding energy is calculated as a difference from the same line in a gas, and put on an absolute scale by the measured O 1s at 539.9 eV in H₂O (as given in Huang, J. Chem. Theory Comput., 20, 7990, 2024). A shift uses no measured value. The valence edge of amorphous ZrO₂ is its bulk's, at the layer's middle in the clean stack, in each functional's own bands, and a crystal's includes spin–orbit coupling. Its distance from this cell's last filled level is our DFT code's, with r²SCAN's for PBEsol. A measurement from the Fermi level is higher by that level's height over the edge. An IAO charge is an atom's charge in our DFT code's intrinsic atomic orbitals, in HSE06, without the hole. Atoms keep their numbers in the clean stack. A depth counts from the plane that divides two layers, which an interface's own atoms can lie on either side of. Interface 1 is amorphous ZrO₂ under amorphous Al₂O₃. Interface 2 is amorphous ZrO₂ over amorphous Al₂O₃.", "mean_lines": [{"line": "O 1s", "layer": "amorphous ZrO₂", "inner_atoms": 39, "of_which_a_hole_counts_in_the_mean": 3, "shift_eV": "the zero", "O 1s binding energy from the valence edge of amorphous ZrO₂, eV": {"HSE06": 527.23, "r²SCAN": 527.95, "PBEsol": 528.38}, "standard_deviation_of_their_initial_state_shifts_in_PBEsol_eV": 0.19, "slope_of_the_layer's_initial_state_shifts_along_z_in_PBEsol_eV_per_nm": -0.05, "part of the line that is screening by the other layers, in the continuum model, eV": 0.04}, {"line": "O 1s", "layer": "amorphous Al₂O₃", "inner_atoms": 39, "of_which_a_hole_counts_in_the_mean": 3, "shift_eV": {"HSE06": 0.86, "r²SCAN": 0.94, "PBEsol": 0.85}, "O 1s binding energy from the valence edge of amorphous ZrO₂, eV": {"HSE06": 528.09, "r²SCAN": 528.88, "PBEsol": 529.23}, "standard_deviation_of_their_initial_state_shifts_in_PBEsol_eV": 0.44, "slope_of_the_layer's_initial_state_shifts_along_z_in_PBEsol_eV_per_nm": -0.32, "part of the line that is screening by the other layers, in the continuum model, eV": -0.08}], "atoms_with_a_hole": [{"atom": "O246", "place": "5.8 Å into the amorphous ZrO₂ from interface 1", "bonds_angstrom": {"Zr26": 2.074, "Zr33": 2.087, "Zr4": 2.212}, "bond_angles_degrees": [104, 120, 135], "iao_charge": -0.81, "O 1s shift, eV": {"HSE06": -0.06, "r²SCAN": -0.05, "PBEsol": -0.04}, "parts_of_PBEsol's_shift_eV": {"initial_state": -0.04, "final_state": 0.0}}, {"atom": "O50", "place": "1.8 Å into the amorphous ZrO₂ from interface 1", "bonds_angstrom": {"Zr15": 2.083, "Zr17": 2.132, "Zr2": 2.317, "Zr40": 2.73}, "iao_charge": -0.82, "O 1s shift, eV": {"HSE06": -0.54, "r²SCAN": -0.55, "PBEsol": -0.52}, "parts_of_PBEsol's_shift_eV": {"initial_state": -0.45, "final_state": -0.07}}, {"atom": "O210", "place": "0.7 Å into the amorphous ZrO₂ from interface 1", "bonds_angstrom": {"Zr2": 2.042, "Zr17": 2.113, "Zr12": 2.219}, "bond_angles_degrees": [96, 109, 112], "iao_charge": -0.76, "O 1s shift, eV": {"HSE06": -0.03, "r²SCAN": -0.03, "PBEsol": -0.02}, "parts_of_PBEsol's_shift_eV": {"initial_state": -0.04, "final_state": 0.02}}, {"atom": "O110", "place": "0.4 Å into the amorphous ZrO₂ from interface 1", "bonds_angstrom": {"Al148": 1.871, "Al156": 1.888, "Zr39": 2.195, "Zr27": 2.214}, "iao_charge": -0.85, "O 1s shift, eV": {"HSE06": 0.6, "r²SCAN": 0.59, "PBEsol": 0.57}, "parts_of_PBEsol's_shift_eV": {"initial_state": -0.02, "final_state": 0.59}}, {"atom": "O247", "place": "0.1 Å into the amorphous Al₂O₃ from interface 1", "bonds_angstrom": {"Al131": 1.769, "Al134": 1.835, "Zr2": 2.15}, "bond_angles_degrees": [104, 121, 135], "iao_charge": -0.89, "O 1s shift, eV": {"HSE06": 0.83, "r²SCAN": 0.85, "PBEsol": 0.76}, "parts_of_PBEsol's_shift_eV": {"initial_state": -0.02, "final_state": 0.78}}, {"atom": "O221", "place": "0.1 Å into the amorphous Al₂O₃ from interface 1", "bonds_angstrom": {"Al123": 1.811, "Zr15": 2.122, "Zr2": 2.144}, "bond_angles_degrees": [93, 112, 133], "iao_charge": -0.85, "O 1s shift, eV": {"HSE06": 0.18, "r²SCAN": 0.18, "PBEsol": 0.12}, "parts_of_PBEsol's_shift_eV": {"initial_state": -0.24, "final_state": 0.36}}, {"atom": "O176", "place": "3.9 Å into the amorphous Al₂O₃ from interface 1", "bonds_angstrom": {"Al128": 1.816, "Al163": 1.913, "Al124": 1.951, "Al133": 2.119}, "iao_charge": -0.86, "O 1s shift, eV": {"HSE06": 1.45, "r²SCAN": 1.51, "PBEsol": 1.44}, "parts_of_PBEsol's_shift_eV": {"initial_state": 0.36, "final_state": 1.08}}, {"atom": "O119", "place": "4.7 Å into the amorphous Al₂O₃ from interface 1", "bonds_angstrom": {"Al153": 1.74, "Al152": 1.771}, "bond_angles_degrees": [112], "iao_charge": -0.91, "O 1s shift, eV": {"HSE06": 0.3, "r²SCAN": 0.38, "PBEsol": 0.34}, "parts_of_PBEsol's_shift_eV": {"initial_state": -0.63, "final_state": 0.97}}, {"atom": "O115", "place": "5.3 Å into the amorphous Al₂O₃ from interface 1", "bonds_angstrom": {"Al165": 1.688, "Al146": 1.734}, "bond_angles_degrees": [153], "iao_charge": -0.94, "O 1s shift, eV": {"HSE06": -0.17, "r²SCAN": -0.07, "PBEsol": -0.12}, "parts_of_PBEsol's_shift_eV": {"initial_state": -1.21, "final_state": 1.09}}, {"atom": "O45", "place": "4.2 Å into the amorphous Al₂O₃ from interface 2", "bonds_angstrom": {"Al153": 1.743, "Al160": 1.808, "Al129": 1.931}, "bond_angles_degrees": [101, 105, 149], "iao_charge": -0.89, "O 1s shift, eV": {"HSE06": 0.97, "r²SCAN": 1.03, "PBEsol": 0.96}, "parts_of_PBEsol's_shift_eV": {"initial_state": -0.22, "final_state": 1.18}}, {"atom": "O173", "place": "1.6 Å into the amorphous Al₂O₃ from interface 2", "bonds_angstrom": {"Al129": 1.813, "Al150": 1.976, "Al161": 1.996, "Al135": 2.034}, "iao_charge": -0.87, "O 1s shift, eV": {"HSE06": 0.98, "r²SCAN": 1.02, "PBEsol": 0.96}, "parts_of_PBEsol's_shift_eV": {"initial_state": -0.04, "final_state": 1.0}}, {"atom": "O91", "place": "0.2 Å into the amorphous ZrO₂ from interface 2", "bonds_angstrom": {"Al145": 1.864, "Al167": 1.916, "Zr25": 2.157, "Zr35": 2.248}, "iao_charge": -0.84, "O 1s shift, eV": {"HSE06": 1.37, "r²SCAN": 1.36, "PBEsol": 1.3}, "parts_of_PBEsol's_shift_eV": {"initial_state": 0.64, "final_state": 0.66}}, {"atom": "O49", "place": "0.6 Å into the amorphous ZrO₂ from interface 2", "bonds_angstrom": {"Al145": 1.821, "Al161": 1.842, "Zr11": 2.121}, "bond_angles_degrees": [98, 101, 161], "iao_charge": -0.87, "O 1s shift, eV": {"HSE06": 0.29, "r²SCAN": 0.31, "PBEsol": 0.26}, "parts_of_PBEsol's_shift_eV": {"initial_state": -0.37, "final_state": 0.63}}, {"atom": "O214", "place": "0.6 Å into the amorphous ZrO₂ from interface 2", "bonds_angstrom": {"Al144": 1.849, "Zr38": 2.07, "Zr10": 2.235, "Zr34": 2.52}, "iao_charge": -0.83, "O 1s shift, eV": {"HSE06": 0.59, "r²SCAN": 0.56, "PBEsol": 0.54}, "parts_of_PBEsol's_shift_eV": {"initial_state": 0.16, "final_state": 0.38}}, {"atom": "O46", "place": "1.1 Å into the amorphous ZrO₂ from interface 2", "bonds_angstrom": {"Zr3": 2.095, "Zr18": 2.142, "Zr25": 2.149, "Zr38": 2.428}, "iao_charge": -0.79, "O 1s shift, eV": {"HSE06": 0.61, "r²SCAN": 0.55, "PBEsol": 0.54}, "parts_of_PBEsol's_shift_eV": {"initial_state": 0.39, "final_state": 0.15}}, {"atom": "O199", "place": "2.1 Å into the amorphous ZrO₂ from interface 2", "bonds_angstrom": {"Zr35": 2.179, "Zr25": 2.213, "Zr20": 2.391, "Zr3": 2.435}, "iao_charge": -0.86, "O 1s shift, eV": {"HSE06": 0.12, "r²SCAN": 0.1, "PBEsol": 0.1}, "parts_of_PBEsol's_shift_eV": {"initial_state": 0.2, "final_state": -0.1}}, {"atom": "O75", "place": "4.4 Å into the amorphous ZrO₂ from interface 2", "bonds_angstrom": {"Zr3": 2.121, "Zr20": 2.196, "Zr5": 2.223, "Zr36": 2.285}, "iao_charge": -0.8, "O 1s shift, eV": {"HSE06": 0.31, "r²SCAN": 0.26, "PBEsol": 0.27}, "parts_of_PBEsol's_shift_eV": {"initial_state": 0.25, "final_state": 0.02}}, {"atom": "O52", "place": "5.7 Å into the amorphous ZrO₂ from interface 2", "bonds_angstrom": {"Zr9": 2.02, "Zr5": 2.11, "Zr16": 2.242, "Zr7": 2.824}, "iao_charge": -0.8, "O 1s shift, eV": {"HSE06": -0.25, "r²SCAN": -0.26, "PBEsol": -0.24}, "parts_of_PBEsol's_shift_eV": {"initial_state": -0.23, "final_state": -0.01}}], "agreement_of_the_functionals_on_those_shifts": {"margin": 0.1, "all methods": {"on_each_atom's_sign": {"agree": 14, "disagree": 0, "too_close_to_tell": 4}, "on_each_pair's_order": {"agree": 139, "disagree": 0, "too_close_to_tell": 14}}, "r²SCAN against HSE06": {"on_each_atom's_sign": {"agree": 14, "disagree": 0, "too_close_to_tell": 4}, "on_each_pair's_order": {"agree": 139, "disagree": 0, "too_close_to_tell": 14}, "mean_difference": 0.0106, "mean_absolute_difference_as_percent_of_the_mean_size": 6.1, "mean_absolute_difference_in_changes_between_atoms_as_percent_of_their_mean_size": 7.7}, "PBEsol against HSE06": {"on_each_atom's_sign": {"agree": 15, "disagree": 0, "too_close_to_tell": 3}, "on_each_pair's_order": {"agree": 140, "disagree": 0, "too_close_to_tell": 13}, "mean_difference": -0.0183, "mean_absolute_difference_as_percent_of_the_mean_size": 6.5, "mean_absolute_difference_in_changes_between_atoms_as_percent_of_their_mean_size": 6.9}}, "PBEsol's initial-state shifts of all the O atoms, with no hole": [{"layer": "amorphous ZrO₂", "bonded_to": "two Al and two Zr", "atoms": 2, "mean_eV": 0.56, "range_eV": [0.48, 0.64]}, {"layer": "amorphous ZrO₂", "bonded_to": "two Zr and one Al", "atoms": 14, "mean_eV": -0.15, "range_eV": [-0.5, 0.01]}, {"layer": "amorphous ZrO₂", "bonded_to": "three Zr and one Al", "atoms": 4, "mean_eV": 0.14, "range_eV": [0.05, 0.2]}, {"layer": "amorphous ZrO₂", "bonded_to": "four Zr and one Al", "atoms": 1, "mean_eV": 0.21}, {"layer": "amorphous ZrO₂", "bonded_to": "two Zr", "atoms": 2, "mean_eV": -0.27, "range_eV": [-0.28, -0.26]}, {"layer": "amorphous ZrO₂", "bonded_to": "three Zr", "atoms": 41, "mean_eV": -0.04, "range_eV": [-0.39, 0.43]}, {"layer": "amorphous ZrO₂", "bonded_to": "four Zr", "atoms": 18, "mean_eV": 0.15, "range_eV": [-0.45, 0.45]}, {"layer": "amorphous Al₂O₃", "bonded_to": "two Al", "atoms": 3, "mean_eV": -0.89, "range_eV": [-1.21, -0.63]}, {"layer": "amorphous Al₂O₃", "bonded_to": "three Al", "atoms": 51, "mean_eV": -0.21, "range_eV": [-1.04, 0.52]}, {"layer": "amorphous Al₂O₃", "bonded_to": "four Al", "atoms": 6, "mean_eV": 0.14, "range_eV": [-0.21, 0.51]}, {"layer": "amorphous Al₂O₃", "bonded_to": "three Al and one Zr", "atoms": 4, "mean_eV": -0.07, "range_eV": [-0.43, 0.23]}, {"layer": "amorphous Al₂O₃", "bonded_to": "two Al and one Zr", "atoms": 11, "mean_eV": -0.01, "range_eV": [-0.41, 0.29]}, {"layer": "amorphous Al₂O₃", "bonded_to": "two Al and two Zr", "atoms": 1, "mean_eV": -0.02}], "median minutes for one hole on 32 CPUs, with each functional starting from the last one's orbitals": {"PBEsol": 2.4, "r²SCAN": 3.3, "HSE06": 21.9}, "run_times": ["single points of the ground state in VASP, in PBEsol, then r²SCAN, then HSE06 (250 atoms): 2,434 s on 32 vCPUs (AMD EPYC).", "single points with a core hole in VASP, in PBEsol, then r²SCAN, then HSE06, 18 runs (250 atoms): 1,189 to 3,009 s each on 32 vCPUs (AMD EPYC, Intel Xeon)."]}